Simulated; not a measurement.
{"formula": "MnPdGe", "space_group": "P-62m", "property": "core-level shift in X-ray photoemission", "of": {"line": "Pd 3d", "reference": "palladium, in space group 225"}, "method": {"name": "r²SCAN without spin–orbit coupling, with a core electron lifted to the Fermi level on one atom in a supercell of 81 atoms, and the valence electrons relaxed (ΔSCF). Our own script subtracts the reference crystal's result", "program": "VASP 6.6.1", "known_error": "Our only tests on magnets were ten lines of Fe, Co, Ni, NiO, Co₃Sn₂S₂, CuBi₂O₄ and VN (to which r²SCAN gives moments), of which divalent Cu's lay 1.5 eV below the measured one, and the others from 0.7 below to 0.4 above, while in ionic oxides without moments most lines were about 1 eV too high."}, "notes": ["A positive shift is a higher binding energy than the reference's. The initial-state part is from the level's depth in the ground state, and the screening part is positive where the hole is screened less well than in the reference. Satellites, vibrations and surfaces are left out.", "The level's depth is from the crystal's own cell, and the screening part from two runs of the supercell with the same settings, with the hole and without. There the hole's atom is a species of its own, and the others may have softer PAW files.", "The reference was calculated at its measured structure.", "The remaining notes are on the crystal's structure and ground state.", "r²SCAN can give a metal moments that are too large, or that the real one lacks, and can choose the wrong order.", "r²SCAN's large moments on Mn made several metals' volumes over 5% too large in our tests."], "structure": {"cell": {"a": 6.617, "c": 3.653}, "sites": [["Mn", "3f", 0.4112, 0, 0], ["Pd", "3g", 0.7396, 0, 0.5], ["Ge", "1a", 0, 0, 0], ["Ge", "2d", "1/3", "2/3", 0.5]], "relaxed_in": "r²SCAN", "starting_structure": "a measured one from the Crystallography Open Database"}, "values": {"binding_energy_from_the_fermi_level_eV": 336.91, "binding_energy_shift_eV": 1.83, "initial_state_part_eV": 1.21, "screening_part_eV": 0.62, "counted_from": "the Fermi level", "reference_counted_from": "the Fermi level"}, "ground_state": {"method": "r²SCAN", "program": "our DFT code", "energy_above_hull_meV_per_atom": 0, "magnetic_order": "ferromagnetic"}, "notes_on_the_results": {"notes": ["The spins were started in the crystal's ferromagnetic order. The reference, palladium, is calculated with no moments allowed, so any shift includes what the moments themselves do."]}, "run_times": {"this_property": ["VASP, r²SCAN ground state with its core levels, 2 runs: 15 s (1 atom, 24×24×24 k-mesh) and 5.8 min (9 atoms, 896 k-points, spin-polarised) on 16 vCPUs (AMD EPYC).", "VASP, r²SCAN ΔSCF core-level binding energy from a ground state and a core-hole run, 2 runs: 4.9 min (27 atoms, 4×4×4 k-mesh) and 67 min (81 atoms, 3×3×3 k-mesh, spin-polarised) on 16 vCPUs.", "Together these used 21 vCPU-hours.", "Its runs, timed or not, include those on its reference."]}}